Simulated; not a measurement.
{"formula": "VO2F", "space_group": "Cc", "property": "refractive index and optical absorption", "method": {"name": "r²SCAN by independent particles, moved to HSE06's gap, without excitons, local fields, phonons or spin–orbit coupling", "program": "dft", "known_error": "In our tests on 54 crystals with direct gaps over 1.2 eV, it missed the refractive index measured below the gap by 3% on average, while Abbe numbers were about a quarter too high, and absorption near the edge was often only half the measured."}, "notes": ["The onsets share the error of HSE06's gap. In our tests on 25 oxides of early transition metals to which it gave 2 to 4 eV, HSE06 missed the measured gap, mostly an edge of absorption, by 0.4 eV on average, and was usually too wide.", "The remaining notes are on the crystal's structure and ground state.", "In our tests on thirteen oxides of pentavalent V, the gap in r²SCAN was from 13% narrower than the measured one to 30% wider, and more often wider."], "caution": "The crystal's structure or ground state is in some doubt; see the notes after the results.", "values": {"refractive_index_at_long_wavelengths": 2.17, "electronic_permittivity": 4.7, "refractive_index_at_589_nm": 2.27, "refractive_index_at_589_nm_by_polarisation": {"at 25° from a": 2.21, "along b": 2.22, "at 25° from c": 2.38}, "birefringence_at_long_wavelengths": 0.164, "birefringence_at_589_nm": 0.167, "abbe_number": 15, "onset_of_direct_absorption_at_1_per_μm_eV": 3.36, "onset_above_band_gap_eV": 0.18, "onset_of_direct_absorption_at_10_per_μm_eV": 4.06, "direct_absorption_at_589_nm_per_μm": 0, "efficiency_of_an_ideal_solar_cell_0.5_μm_thick_by_direct_absorption_percent": 1.7}, "structure": {"cell": {"a": 9.331, "b": 5.043, "c": 12.447, "beta": 90.13}, "sites": [["V", "4a", 0, 0.0081, 0], ["V", "4a", 0.1642, 0.4664, 0.1645], ["V", "4a", 0.3308, 0.0424, 0.8391], ["O", "4a", 0.0285, 0.4081, 0.2387], ["O", "4a", 0.1291, 0.2969, 0.0522], ["O", "4a", 0.2018, 0.0687, 0.4131], ["O", "4a", 0.2615, 0.2919, 0.7718], ["O", "4a", 0.3683, 0.4076, 0.5743], ["O", "4a", 0.437, 0.2289, 0.9377], ["F", "4a", 0.1006, 0.1976, 0.6091], ["F", "4a", 0.2961, 0.2125, 0.2195], ["F", "4a", 0.4641, 0.2763, 0.3829]], "relaxed_in": "r²SCAN", "starting_structure": "a calculated one from the Materials Project"}, "ground_state": {"method": "r²SCAN", "program": "dft", "energy_above_hull_meV_per_atom": 33, "magnetic_order": "none"}, "notes_on_the_results": {"notes": ["Every transition is moved up by 1.17 eV, which makes the least direct gap 3.23 eV, as in HSE06. The band gap in HSE06 is 3.18 eV, and without phonons nothing is absorbed between the two.", "The transition across r²SCAN's least direct gap, at Γ, is forbidden or nearly so: its Kane energy 2|p|²/m is under 0.01 eV. The first transition at that point whose mean Kane energy is 1 eV or more lies 2.35 eV higher.", "Some polarisation reaches 1 per μm at 3.33 eV, and at 3.48 eV all of them do, a spread of 0.15 eV. The first polarisation lies at 15° from c and the last along b, 90° apart.", "Up to 10 eV, the mean ε₂, smoothed by 0.1 eV, has peaks of 7.4 at 5.6 eV and 4.2 at 8.6 eV.", "Sunlight (AM1.5G) offers 1.1 mA/cm² above the band gap of 3.18 eV, of which a film 500 nm thick on a mirror, with no reflection at its front, absorbs 0.7. With only the radiative loss of a perfect absorber with that gap, a film's efficiency would be 1.7%.", "The remaining notes are on the crystal's structure and ground state.", "The crystal's relaxation moved far from the starting structure.", "Another structure of this formula, one from the Materials Project in space group Cc too but with its atoms arranged differently, lies 29 meV per atom below the crystal."]}, "run_times": {"this_property": ["HSE06 single point with band energies (24 atoms, 30 k-points, bands at 4 k-points): 47 s on 16 vCPUs (Intel Xeon).", "r²SCAN single point with independent-particle optics (24 atoms, 72 k-points, 36-point k-mesh for the optics, 192 bands, k·p interpolation between the k-points): 2.0 min on 4 vCPUs (Intel Xeon).", "r²SCAN single point with independent-particle optics (24 atoms, 72 k-points, 1 k-point for the optics, 64 empty bands): 88 s on 4 vCPUs (Intel Xeon).", "Together these used 26 vCPU-minutes."]}}